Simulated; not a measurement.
{"formula": "NbS", "space_group": "P6_3/mmc", "property": "lattice thermal conductivity", "of": {"temperature_K": 300}, "method": {"name": "harmonic phonons by finite displacements in r²SCAN", "program": "Our DFT code for the forces and phonopy 4.13 for the interpolation, with our own scripts for the force constants and sums", "known_error": "In our tests of r²SCAN, 11 of 136 crystals with a measured structure had an imaginary mode, and in 7 crystals whose lowest mode was at 20i to 73i cm⁻¹, VASP's lay within 9 cm⁻¹ of it."}, "notes": ["The electrons are smeared by 0.15 eV, which weakens any anomaly that comes from the Fermi surface.", "In a metal an imaginary mode can depend on the functional: in our test on a compound without moments, one of about 70i cm⁻¹ in r²SCAN was a real 75 in PBEsol.", "The k-points can move a metal's low modes far: in our tests a denser mesh raised one by half in one metal, and made a large imaginary one real in another."], "caution": "Some of these results are doubtful; see the notes after them.", "values": {"conductivity_W_per_m_K": null}, "structure": {"cell": {"a": 3.299, "c": 6.624}, "sites": [["Nb", "2a", 0, 0, 0], ["S", "2c", "1/3", "2/3", 0.25]], "relaxed_in": "r²SCAN", "starting_structure": "a measured one from the Crystallography Open Database"}, "ground_state": {"method": "r²SCAN", "program": "our DFT code", "energy_above_hull_meV_per_atom": 79, "magnetic_order": "none"}, "notes_on_the_results": {"notes": ["No conductivity was calculated, since the Boltzmann equation needs every phonon to be real.", "The imaginary modes weren't calculated again with more k-points, although too few can make one where the bands are steep.", "There are imaginary modes at 3 of the 8 wavevectors that were calculated. The lowest calculated mode is 95i cm⁻¹ at M. It has 99% of its kinetic energy on Nb, and moves the atoms mostly perpendicular to c. Nb moves furthest. So the crystal, as calculated, would distort at 0 K, unless zero-point motion prevents it. Heat can make such a structure stable, which harmonic phonons can't show."]}, "run_times": {"this_property": ["Our DFT code, r²SCAN single point (4 atoms, 4,000 k-points): 12 s on 4 vCPUs (AMD EPYC).", "Our DFT code, r²SCAN single point, 18 runs: from 26 s (4 atoms, 4,000 k-points) to 1.9 min (16 atoms, 1,000 k-points) on 16 vCPUs, summing to 20 min.", "phonopy, phonon spectrum and thermal properties from given force constants (4 atoms): 1 s on 4 vCPUs (Intel Xeon).", "phonopy, phonon density of states from given force constants (4 atoms): 1 s on 4 vCPUs (Intel Xeon).", "Together these used 5.3 vCPU-hours."]}}